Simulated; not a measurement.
{"formula": "Zr3Ru2Ir", "space_group": "P4/mmm", "property": "optical response and colour of a metal", "method": {"name": "r²SCAN", "program": "dft", "known_error": "In our tests on 21 metals, its reflectance near 633 nm missed the measured one by 4 percentage points in the median, but by 19 to 28 in copper, TiN and AuAl₂, and in an earlier test by 38 in VN."}, "notes": ["The spectrum is that of independent particles, without local fields or spin–orbit coupling. The free electrons' damping isn't calculated, but taken as 0.1 eV. The transitions between bands are smeared by 0.1 eV, and their lifetimes, which would smooth peaks and dips, are left out.", "A reflectance is a flat surface's at normal incidence, and the colour is that of its mirror reflection in daylight. They and ε are means over polarisations. The film is free-standing and has that mean ε, and the sunlight is AM1.5G. The sphere is far smaller than the wavelength, and a value for a range is a mean over photon energy. The dip is the lowest clear local minimum from 390 to 750 nm, and its place is only rough.", "The lowest plasmon is taken as the first energy at which ε₁ rises through zero with an ε₂ under 2, or under 5 if that zero is sharp. The strongest peak of energy loss can lie far higher. Over 8 eV ε₁ often grazes zero, so the plasmon can be many eV wide, and another zero could have counted. Its energy hasn't been tested against measurement."], "values": {"unscreened_plasma_energy_of_free_electrons_eV": 4.63, "least_unscreened_plasma_energy_over_polarisations_eV": 4.11, "polarisation_of_plasmon_and_onset": "across c", "lowest_plasmon_eV": 11.7, "interband_onset_eV": null, "reflectance_percent": {"450 nm": 46, "550 nm": 46, "633 nm": 50, "650 nm": 52}, "permittivity_at_633_nm": {"ε1": 1.2, "ε2": 18}, "dip_in_reflectance": {"wavelength_nm": 510, "reflectance_percent": 45}, "interband_ε2": {"0.5 eV": 85, "0.75 eV": 43, "1 eV": 32, "1.25 eV": 25, "1.5 eV": 23, "2 eV": 17, "3 eV": 17, "5 eV": 14}, "colour_CIELAB": {"L*": 74, "a*": 3, "b*": 1, "C*": 3}, "sunlight_absorbed_by_an_opaque_piece_percent": 43, "daylight_through_a_10_nm_film_percent": 27, "width_of_hyperbolic_range_eV": 0.0, "absorption_of_a_small_sphere_in_water_um2_per_um3": {"400 to 700 nm": 12, "700 to 1350 nm": 5.5}, "mean_interband_ε2_from_800_to_2500_nm": 38}, "structure": {"cell": {"a": 3.29, "c": 9.685}, "sites": [["Zr", "1a", 0, 0, 0], ["Zr", "2g", 0, 0, 0.3327], ["Ru", "2h", 0.5, 0.5, 0.1674], ["Ir", "1d", 0.5, 0.5, 0.5]], "relaxed_in": "r²SCAN", "starting_structure": "a calculated one from the Alexandria database"}, "ground_state": {"method": "r²SCAN", "program": "dft", "energy_above_hull_meV_per_atom": 37, "magnetic_order": "none"}, "notes_on_the_results": {"notes": ["The free electrons' plasma energy is 4.63 eV (4.9 across c and 4.1 along c). The plasmon is given for light polarised across c, where the crystal conducts best. That polarisation's ε₁ first rises through zero at 1.90 eV, but with an ε₂ of 16 that is too damped to count as a plasmon. The lowest zero that is sharp, or has little loss, is the plasmon at 11.70 eV.", "Up to 8 eV, the mean ε₂ of the transitions between bands has a local peak of 22 at 3.7 eV. For light polarised across c, the ε₂ of the transitions between bands is already over 1 at 0.3 eV, the lowest energy that is looked at, so no onset is given. A clear window, in which it stays under 1 just above the plasmon, is looked for only where the plasmon lies under 5 eV.", "At 633 nm, depending on the polarisation, it reflects 49% across c and 54% along c, a contrast of 5 points.", "The absorption of a small sphere of it in water has no strong, clear peak between 0.5 and 5 eV, but rises to 39 μm² per μm³ by 5 eV. The sphere's plasmon needs ε₁ near −3.5 and a small ε₂.", "From 1.27 eV to 1.90 eV, ε₁ is negative for one polarisation and positive for another, and that is the widest of several such stretches. But to count as hyperbolic it has to be larger in size than ε₂ in both, and no such range is 0.05 eV wide. Within that stretch it comes nearest at 1.68 eV, where ε is −3.7 + 20i across c and 5.4 + 27i along c."]}, "run_times": {"this_property": ["r²SCAN single point with independent-particle optics (6 atoms, 588 k-points, 147-point k-mesh for the optics, 107 bands, k·p interpolation between the k-points): 58 s on 4 vCPUs (AMD EPYC)."]}}